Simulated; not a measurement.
{"formula": "Tl5Nb2S4Br9", "space_group": "Immm", "property": "orbital make-up of the electronic states", "method": {"name": "r²SCAN+rVV10, with Löwdin's projections of the states", "program": "our DFT code", "known_error": "In our tests on 61 crystals, our DFT code and VASP agreed within 0.05 eV on a centre and 1 point on a share nine times in ten, but another choice of orbitals often changes a share by 10 to 60% of itself, and typically moves a centre by 0.1 eV, or by 0.3 for an early metal's d and 0.7 for a metal's p."}, "notes": ["Our DFT code projects the states on free atoms' orbitals, made orthogonal by Löwdin's method, and our own script averages over energy, so counts and shares are approximate.", "A shell's centre is the mean energy of the middle 80% of its filled states, over all its element's atoms, and its marks are the means around their 10% and 90% points. Its count includes its share of the bonds, so a formally empty shell has one too.", "Energies are from the valence-band top, and states are counted down to −17 eV. A shell may have gaps between its marks, so its centre is a mean and needn't be a level. Weight in a distant band can pull a mark far out, and the centre too.", "The shares of the highest filled and the lowest empty state are means over any states that are degenerate with them. Those within 0.3 eV can differ, since a flatter band nearby can outweigh that state.", "The rest of the states lies in shells that aren't named, such as most elements' outer s, or in no orbital, as between the atoms. Most metals' empty p shells aren't projected on, so their neighbours' counts and shares take in part of that weight.", "These states are calculated without spin–orbit coupling, which would split Br 4p and Tl 6p.", "The remaining notes are on the crystal's structure and ground state.", "The gap in r²SCAN+rVV10 is typically 20 to 30% too narrow, by our tests."], "structure": {"cell": {"a": 7.139, "b": 10.101, "c": 15.888}, "sites": [["Tl", "2a", 0, 0, 0], ["Tl", "8l", 0, 0.282, 0.3364], ["Nb", "4j", 0.5, 0, 0.4098], ["S", "8n", 0.2496, 0.4003, 0], ["Br", "2b", 0, 0.5, 0.5], ["Br", "8l", 0, 0.2342, 0.1353], ["Br", "8m", 0.2494, 0, 0.2839]], "relaxed_in": "r²SCAN+rVV10", "starting_structure": "a calculated one from the Materials Project"}, "values": {"filled_shells": {"Tl 6s": {"electrons_per_atom": 2.0, "centre_eV": -4.23, "lower_mark_eV": -5.7, "upper_mark_eV": -1.2}, "Tl 6p": {"electrons_per_atom": 0.8, "centre_eV": null, "lower_mark_eV": null, "upper_mark_eV": -1.6}, "Nb 4d": {"electrons_per_atom": 3.9, "centre_eV": null, "lower_mark_eV": null, "upper_mark_eV": -0.3}, "S 3p": {"electrons_per_atom": 4.1, "centre_eV": null, "lower_mark_eV": null, "upper_mark_eV": -1.4}, "Br 4p": {"electrons_per_atom": 5.3, "centre_eV": -2.48, "lower_mark_eV": -4.5, "upper_mark_eV": -1.2}}, "shares_within_0.3_eV_of_the_valence_band_top_percent": {"Nb 4d": 65, "Br 4p": 19, "S 3p": 9, "Tl 6p": 3, "Tl 6s": 2, "the rest": 2}, "shares_within_0.3_eV_of_the_conduction_band_bottom_percent": {"Nb 4d": 49, "S 3p": 29, "Tl 6p": 9, "Br 4p": 7, "the rest": 6}, "shares_of_the_highest_filled_state_percent": {"Nb 4d": 66, "Br 4p": 19, "S 3p": 9, "Tl 6p": 3, "Tl 6s": 2, "the rest": 2}, "shares_of_the_lowest_empty_state_percent": {"S 3p": 54, "Nb 4d": 31, "Tl 6p": 7, "Br 4p": 3, "the rest": 5}}, "ground_state": {"method": "r²SCAN+rVV10", "program": "our DFT code", "energy_above_hull_meV_per_atom": 4, "magnetic_order": "none"}, "notes_on_the_results": {"notes": ["Part of Tl 6p lies far down, among the s bands, which pull its lower mark down to −15.0 eV, and can pull its centre too, which comes out at −4.96 eV, so neither is given as a value.", "Part of Nb 4d lies far down, among the s bands, which pull its lower mark down to −9.7 eV, and can pull its centre too, which comes out at −3.17 eV, so neither is given as a value.", "Part of S 3p lies far down, among the s bands, which pull its lower mark down to −7.5 eV, and can pull its centre too, which comes out at −4.30 eV, so neither is given as a value."]}, "run_times": {"this_property": ["Our DFT code, r²SCAN+rVV10 single point with density of states (20 atoms, 5×5×5 k-mesh, 10×10×10 k-mesh for the density of states): 70 s on 16 vCPUs (AMD EPYC)."]}}